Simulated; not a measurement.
{"formula": "FeTe6O13", "space_group": "P-1", "property": "altermagnetism and spin splitting", "method": {"name": "r²SCAN+U (U = 2.5 eV on Fe)", "program": "dft", "known_error": "Its classing of a given order agreed with a second analysis for all 137 antiferromagnets in our tests, so it is as sure as the calculated order and structure."}, "notes": ["The values leave out spin–orbit coupling.", "The remaining notes are on the crystal's structure and ground state.", "The crystal's structure is within 0.1 Å of space group R-3.", "In our tests on oxides, the gap in r²SCAN with a U missed measured ones by 0.5 eV on average, and was about as often too wide as too narrow.", "r²SCAN+U can choose the wrong magnetic order, or give one to a crystal that really has none.", "With a U, an order of the d orbitals can distort a crystal far more than it really does."], "structure": {"cell": {"a": 8.692, "b": 8.721, "c": 8.731, "alpha": 71.92, "beta": 72.01, "gamma": 72.11}, "sites": [["Fe", "2i", 0.2431, 0.2422, 0.2428], ["Te", "2i", 0.031, 0.9209, 0.3229], ["Te", "2i", 0.0777, 0.6773, 0.9706], ["Te", "2i", 0.1668, 0.4871, 0.5575], ["Te", "2i", 0.3248, 0.0295, 0.9202], ["Te", "2i", 0.4418, 0.8331, 0.5135], ["Te", "2i", 0.4876, 0.5577, 0.1663], ["O", "2i", 0.0441, 0.383, 0.1342], ["O", "2i", 0.101, 0.4224, 0.3973], ["O", "2i", 0.11, 0.8751, 0.8008], ["O", "2i", 0.1257, 0.1986, 0.8887], ["O", "2i", 0.1366, 0.0418, 0.3837], ["O", "2i", 0.1972, 0.699, 0.4453], ["O", "2i", 0.2003, 0.8889, 0.1253], ["O", "2i", 0.3001, 0.5551, 0.8045], ["O", "2i", 0.385, 0.1357, 0.0405], ["O", "2i", 0.3973, 0.1011, 0.422], ["O", "2i", 0.4118, 0.4112, 0.4109], ["O", "2i", 0.4213, 0.3975, 0.1016], ["O", "2i", 0.446, 0.196, 0.6983]], "relaxed_in": "r²SCAN+U (U = 2.5 eV on Fe)", "starting_structure": "a calculated one from the Materials Project"}, "values": {"is_altermagnet": false, "largest_spin_moment_within_a_sphere_μB": 3.48}, "ground_state": {"method": "r²SCAN+U", "program": "dft", "energy_above_hull_meV_per_atom": 2, "magnetic_order": "antiferromagnetic"}, "notes_on_the_results": {"notes": ["In the calculated order, spins are opposed in all of the Fe–Fe pairs at 6.58 Å and in all at 6.60 Å. The real crystal's pattern can be another.", "It isn't an altermagnet, since an inversion takes one spin's atoms to the other's, which makes the two spins' bands the same at every k-point. None of the orders that were searched is one.", "The remaining notes are on the crystal's structure and ground state.", "The crystal's relaxation began in space group R-3 with 40 atoms in the primitive cell, and didn't keep that symmetry."]}}